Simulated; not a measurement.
{"formula": "EuSe", "space_group": "Fm-3m", "property": "the band gap in the modified Becke–Johnson potential, a semilocal stand-in for a hybrid", "method": {"name": "the mBJ potential, starting from the crystal as relaxed in r²SCAN+rVV10", "program": "VASP 6.6.1", "run_in": "mBJ", "in_general": "Tran and Blaha's potential (2009) is made for gaps. It is self-consistent on the ground state's structure and magnetic order, without spin–orbit coupling. In our tests against measured gaps, it erred by 0.2 eV without bias for 29 common s–p semiconductors, where r²SCAN was 0.55 too low. mBJ averaged 0.7 too low for wide-gap insulators, 0.4 for empty d shells and 1.3 for copper(I). Open d shells can be far off. VASP gives the potential and its levels, and our own scripts find the band edges.", "caveats": ["In an insulator, potentials of this kind put the f levels of Eu too near the Fermi level. So a real gap that involves them usually comes out too small, and is often missing where the shell holds electrons. With a partly filled shell mBJ's gap can also depend on the program. In our four tests, VASP and an all-electron code differed by 0.2 eV with Gd, and by 0.6 to 1.2 with Eu or Np, in both directions.", "The ground state's runs didn't search the filling of the open d or f shell, so a state of lower energy, perhaps with a gap, may have been missed.", "The authors of mBJ fitted its two parameters to the measured band gaps of 23 solids, and this crystal may have been among them."]}, "notes": ["In an insulator, potentials of this kind put the f levels of Eu too near the Fermi level. So a real gap that involves them usually comes out too small, and is often missing where the shell holds electrons. With a partly filled shell mBJ's gap can also depend on the program. In our four tests, VASP and an all-electron code differed by 0.2 eV with Gd, and by 0.6 to 1.2 with Eu or Np, in both directions."], "structure": {"cell": {"a": 6.078}, "sites": [["Eu", "4a", 0, 0, 0], ["Se", "4b", 0.5, 0.5, 0.5]], "relaxed_in": "r²SCAN+rVV10", "starting_structure": "a measured one from the Crystallography Open Database"}, "values": {"band_gap_in_mBJ_in_eV": 0, "excess_of_the_least_direct_gap_over_the_band_gap_in_mBJ_in_eV": null}, "notes_on_the_results": {"notes": ["Band gap in mBJ, by VASP, on the structure and in the magnetic order that r²SCAN+rVV10 gave: none, as the valence and conduction bands overlap, by at least 0.40 eV. It keeps the ground state's symmetry and order of moments, so a gapped state with the orbitals or the charges ordered otherwise would be missed.", "The potential's strength c, which follows from the cell's mean of |∇ρ|/ρ, is 1.24. Becke and Johnson's own potential has c = 1.", "Band gap in r²SCAN+rVV10 itself, by our DFT code in the ground state: none, as the valence and conduction bands overlap, by at least 0.19 eV.", "Moments within atomic spheres in mBJ: Eu 6.76 μB (r²SCAN+rVV10 has 6.83)."]}, "run_times": {"this_calculation": ["VASP, mBJ ground state and band-edge search, including its r²SCAN start (2 atoms, 7×7×7 k-mesh, spin-polarised): 2.2 min on 16 vCPUs (AMD EPYC)."]}}